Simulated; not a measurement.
{"material": "amorphous SiO₂/largely crystalline HfO₂ with an oxide layer of In, at 3.6×10¹⁴ cations/cm²", "family": "thinner and thicker dipole layers between amorphous silica and largely crystalline hafnia", "design": {"dopant": "In", "codopant": null, "share": 50, "cations": 4}, "added_cations_1e14_per_cm2": {"In": 3.63}, "method": "Learned potentials made this structure. NEP89 quenched the two films, and PET-MAD relaxed them, and then, with every mass set to 25 u, melted the middle of the stack at 5000 K, held it at 3200 K for 4.5 ps, cooled it to 1400 K in 9 ps and then to 100 K, and relaxed it. r²SCAN at 500 eV (PAW, Γ point, dipole correction) then relaxed it for up to 12 steps, towards 0.12 eV/Å. Atoms tagged 0 stayed where the potentials put them, and those tagged 2 moved as one body. The undoped stacks' and crystalline oxides' values were calculated beforehand in the DFT code, with the same PAW files. A threshold shift is the vacuum step of a blank, which is the same stack with a layer of HfO₂, less this stack's. The blank's layer has as many cations as this one. What HSE06 adds to the blank is taken from a blank with eight. No cell was tested for whether bonds still join the silica to the hafnia.", "check_against_measurements": "At this dose the method failed its check. With La, Al and Y, mean shifts from the blank were 0.165 V off, where predicting no shift gives 0.166, though the three came out in the measured order. From the stack with no layer, which wasn't the check's zero, they were 0.05 V off. The measured values were interpolated or scaled from other doses, and the other elements and quantities are unchecked at this one. No measured shift was compared for In.", "limits": "There is no silicon channel, gate metal or fixed charge, and the layer was put at the interface by hand. The potentials have no explicit long-range electrostatics. PET-MAD's energies favour large dipoles more than r²SCAN's do, so it probably exaggerates differences between layers. The slab's free faces can set its gap. The melt's height is fixed by an assumed volume for each oxide, which the added thickness mostly repeats.", "note": "This is one small glass. Its step scatters from glass to glass by 0.6 to 1.2 V, depending on the layer, so only the mean of many is a prediction. A state's shares are as the DFT code divides it among the atoms, and another division would give other shares.", "zero_of_the_shifts": "The blank only adds HfO₂ to HfO₂, which should shift nothing, yet its vacuum step lies 0.21 ± 0.05 V from that of the stack with no layer, for an unknown cause. So the zero of these shifts is unsure by about that much, and those from the blank were mostly more negative than the measured ones. This layer's mean shift is negative from the blank and positive from the stack with no layer, so the calculation doesn't show which way it moves a threshold.", "threshold_shift_of_all_cells_V": {"mean": -0.152, "standard_error": 0.062, "cells": 127, "mean_from_the_stack_with_no_layer": 0.06}, "r2SCAN": {"vacuum_step_hafnia_less_silica_eV": -1.407, "slab_gap_eV": 3.074, "highest_filled_state_shares": {"Si": 0.0, "O": 0.95, "Hf": 0.0, "In": 0.05}, "lowest_empty_state_shares": {"Si": 0.03, "O": 0.51, "Hf": 0.07, "In": 0.39}, "threshold_shift_V": 0.246, "largest_force_left_eV_per_angstrom": 0.104, "dopants": {"In": {"effective_coordination_number": 4.36, "oxygen_bond_angstrom": 2.098, "share_of_its_oxygens_on_Si": 0.47, "share_of_its_oxygens_on_Hf": 0.76}}, "Si_O_Si_bridges": 42, "oxygens_on_one_Si": 13, "O_O_bonds": 0}, "structure_from_the_learned_potentials": {"cell_angstrom": [10.5, 10.5, 28.0], "elements": "Si Si O O Si O O Si O Si Si Si O O O O Si Si O O O O Si O O O O O Si O Si O O O O O Si O Si O Si O O O O O O O O O Si O Si Si Si Si O Si O O O O O Si Si O O O O O O Si O Hf O Hf O O O O O O O O O Hf O Hf Hf O O O O O O Hf Hf O Hf Hf O O O O O O Hf Hf O Hf Hf Hf O O Hf O Hf O O Hf O Hf O O Hf Hf O Hf O O O O O O Hf O O O O Hf O Hf O O In O In In O O O In O O", "tags": "0110000100011010001011010101101001010110101110000001011100011110110101012221211111212112122112121111211222211121222122222222121122211122112211111111111111", "positions_angstrom": [[4.136, 7.156, 6.508], [6.179, 2.06, 11.692], [5.181, 2.405, 10.452], [8.192, 3.64, 8.827], [0.783, 10.255, 6.16], [3.46, 0.611, 9.193], [5.888, 6.121, 8.727], [0.984, 6.651, 11.792], [10.328, 5.417, 8.105], [1.398, 2.364, 6.654], [1.23, 7.497, 6.08], [7.425, 9.865, 12.495], [6.52, 8.533, 12.628], [1.045, 3.868, 6.23], [2.636, 2.775, 10.291], [9.166, 0.664, 9.026], [3.33, 0.616, 7.585], [4.938, 7.411, 9.124], [4.084, 0.708, 14.343], [4.761, 0.127, 7.046], [7.658, 2.196, 11.059], [8.245, 5.349, 13.817], [5.347, 4.935, 7.705], [8.4, 10.184, 13.797], [4.253, 4.158, 8.614], [7.076, 0.293, 18.64], [7.31, 9.97, 7.262], [1.196, 6.455, 10.181], [9.252, 8.173, 11.04], [4.71, 5.647, 6.389], [8.553, 3.317, 10.355], [0.608, 2.029, 8.035], [0.932, 1.259, 5.525], [1.049, 0.641, 10.242], [3.703, 7.352, 8.067], [4.104, 4.779, 11.153], [5.804, 9.42, 7.33], [4.809, 6.686, 13.375], [8.836, 5.6, 12.366], [8.168, 1.87, 6.88], [10.474, 1.523, 9.428], [9.794, 10.191, 6.757], [1.552, 2.155, 17.102], [6.309, 0.507, 12.212], [3.057, 0.643, 11.866], [0.265, 6.257, 5.636], [1.03, 7.616, 7.709], [5.348, 8.243, 6.262], [2.071, 10.156, 7.179], [5.714, 8.797, 8.834], [7.937, 3.423, 7.253], [10.074, 2.772, 10.369], [8.584, 0.428, 7.504], [2.577, 1.161, 10.426], [4.062, 3.574, 10.126], [3.3, 10.395, 13.269], [6.418, 3.913, 7.076], [10.377, 4.962, 6.543], [2.784, 7.264, 5.652], [4.743, 7.519, 10.751], [0.18, 8.149, 11.925], [8.302, 4.615, 11.231], [5.74, 2.956, 12.949], [0.256, 6.779, 8.874], [5.1, 7.853, 12.302], [3.954, 4.02, 14.953], [2.973, 2.084, 6.956], [9.57, 7.733, 9.503], [0.846, 8.879, 5.309], [8.386, 7.038, 11.776], [8.918, 4.305, 6.298], [5.714, 0.345, 17.587], [3.46, 0.331, 22.627], [10.08, 7.329, 21.163], [5.946, 2.079, 20.863], [0.602, 7.399, 17.251], [5.944, 5.578, 20.87], [6.754, 6.047, 16.31], [1.946, 3.799, 18.908], [7.374, 4.117, 17.931], [4.594, 7.02, 18.808], [9.682, 3.417, 15.759], [0.695, 9.077, 20.871], [2.27, 6.63, 12.724], [0.692, 5.58, 20.876], [2.805, 7.669, 14.352], [6.787, 0.42, 16.218], [2.167, 2.08, 22.255], [3.165, 9.181, 18.528], [8.708, 3.828, 22.632], [8.669, 2.084, 20.667], [3.84, 7.219, 15.982], [9.183, 1.479, 17.296], [3.422, 2.086, 20.671], [8.486, 9.569, 11.266], [10.08, 3.829, 21.16], [8.06, 4.64, 15.637], [0.86, 7.551, 15.093], [0.435, 3.879, 17.328], [3.224, 2.175, 18.541], [5.945, 9.078, 20.868], [9.647, 8.989, 16.946], [4.437, 3.907, 18.985], [3.42, 9.077, 20.674], [3.458, 3.828, 22.629], [8.666, 5.578, 20.675], [2.166, 5.578, 22.26], [0.537, 0.371, 17.35], [2.073, 7.389, 18.75], [8.517, 9.2, 18.584], [2.166, 9.077, 22.258], [8.44, 1.302, 15.479], [8.709, 0.332, 22.622], [8.707, 7.329, 22.633], [7.415, 9.077, 22.256], [7.249, 7.588, 18.394], [10.083, 0.329, 21.154], [6.267, 3.828, 22.681], [3.417, 5.578, 20.673], [7.417, 2.08, 22.252], [3.457, 7.328, 22.628], [4.833, 0.33, 21.157], [6.27, 0.331, 22.681], [1.017, 3.827, 22.687], [5.521, 7.351, 17.076], [7.415, 5.578, 22.258], [4.008, 8.925, 12.932], [8.313, 5.789, 18.554], [1.02, 0.33, 22.681], [1.017, 7.331, 22.691], [6.267, 7.329, 22.684], [2.139, 0.386, 18.789], [9.987, 0.053, 19.103], [2.003, 9.605, 13.918], [4.829, 3.828, 21.156], [8.669, 9.075, 20.673], [9.759, 3.945, 18.984], [9.813, 7.36, 19.011], [0.695, 2.081, 20.868], [4.83, 7.327, 21.157], [9.49, 5.78, 16.935], [3.03, 5.471, 18.65], [10.391, 0.535, 15.329], [1.599, 5.528, 17.084], [10.41, 9.273, 14.329], [4.618, 0.366, 19.062], [4.391, 4.66, 13.125], [7.983, 2.334, 18.721], [10.462, 5.536, 12.359], [4.776, 1.688, 17.117], [7.168, 2.876, 15.235], [5.085, 2.329, 15.077], [4.993, 9.348, 17.262], [1.75, 9.184, 17.021]]}, "structure_after_r2SCAN": {"cell_angstrom": [10.5, 10.5, 28.0], "elements": "Si Si O O Si O O Si O Si Si Si O O O O Si Si O O O O Si O O O O O Si O Si O O O O O Si O Si O Si O O O O O O O O O Si O Si Si Si Si O Si O O O O O Si Si O O O O O O Si O Hf O Hf O O O O O O O O O Hf O Hf Hf O O O O O O Hf Hf O Hf Hf O O O O O O Hf Hf O Hf Hf Hf O O Hf O Hf O O Hf O Hf O O Hf Hf O Hf O O O O O O Hf O O O O Hf O Hf O O In O In In O O O In O O", "tags": "0110000100011010001011010101101001010110101110000001011100011110110101012221211111212112122112121111211222211121222122222222121122211122112211111111111111", "positions_angstrom": [[4.136, 7.156, 6.508], [6.107, 2.018, 11.589], [5.2, 2.415, 10.308], [8.192, 3.64, 8.827], [0.783, 10.255, 6.16], [3.46, 0.611, 9.193], [5.888, 6.121, 8.727], [0.863, 6.649, 11.786], [10.328, 5.417, 8.105], [1.398, 2.364, 6.654], [1.23, 7.497, 6.08], [7.318, 9.852, 12.376], [6.454, 8.51, 12.627], [1.045, 3.868, 6.23], [2.626, 2.779, 10.284], [9.166, 0.664, 9.026], [3.33, 0.616, 7.585], [4.938, 7.411, 9.124], [3.913, 0.653, 14.359], [4.761, 0.127, 7.046], [7.641, 2.169, 11.092], [7.995, 5.461, 13.691], [5.347, 4.935, 7.705], [8.293, 10.222, 13.648], [4.253, 4.158, 8.614], [6.944, 0.329, 18.4], [7.31, 9.97, 7.262], [1.141, 6.43, 10.193], [9.165, 8.188, 10.933], [4.71, 5.647, 6.389], [8.521, 3.288, 10.352], [0.608, 2.029, 8.035], [0.932, 1.259, 5.525], [1.035, 0.642, 10.235], [3.703, 7.352, 8.067], [4.1, 4.791, 11.109], [5.804, 9.42, 7.33], [4.712, 6.686, 13.368], [8.683, 5.646, 12.279], [8.168, 1.87, 6.88], [10.465, 1.531, 9.426], [9.794, 10.191, 6.757], [1.436, 2.205, 16.847], [6.173, 0.448, 12.045], [3.058, 0.665, 11.839], [0.265, 6.257, 5.636], [1.03, 7.616, 7.709], [5.348, 8.243, 6.262], [2.071, 10.156, 7.179], [5.714, 8.797, 8.834], [7.937, 3.423, 7.253], [10.05, 2.766, 10.381], [8.584, 0.428, 7.504], [2.56, 1.166, 10.407], [4.05, 3.572, 10.099], [3.19, 10.369, 13.223], [6.418, 3.913, 7.076], [10.377, 4.962, 6.543], [2.784, 7.264, 5.652], [4.699, 7.517, 10.738], [0.059, 8.148, 11.873], [8.212, 4.594, 11.188], [5.55, 2.869, 12.827], [0.256, 6.779, 8.874], [5.032, 7.842, 12.292], [3.904, 4.007, 14.899], [2.973, 2.084, 6.956], [9.557, 7.76, 9.418], [0.846, 8.879, 5.309], [8.26, 7.045, 11.596], [8.918, 4.305, 6.298], [5.6, 0.386, 17.345], [3.302, 0.369, 22.344], [9.921, 7.367, 20.881], [5.788, 2.117, 20.581], [0.461, 7.399, 17.025], [5.785, 5.616, 20.588], [6.697, 6.104, 16.229], [1.82, 3.867, 18.624], [7.258, 4.131, 17.652], [4.46, 7.142, 18.62], [9.534, 3.413, 15.522], [0.536, 9.115, 20.589], [2.176, 6.578, 12.676], [0.534, 5.618, 20.594], [2.692, 7.659, 14.27], [6.662, 0.493, 15.973], [2.009, 2.118, 21.973], [3.041, 9.195, 18.256], [8.55, 3.866, 22.35], [8.511, 2.122, 20.385], [3.654, 7.176, 15.948], [9.06, 1.454, 17.054], [3.264, 2.124, 20.389], [8.364, 9.561, 11.14], [9.921, 3.867, 20.878], [7.914, 4.642, 15.472], [0.722, 7.518, 14.898], [0.307, 3.928, 17.077], [3.09, 2.224, 18.272], [5.786, 9.116, 20.586], [9.493, 9.002, 16.618], [4.307, 3.961, 18.705], [3.262, 9.115, 20.392], [3.299, 3.866, 22.347], [8.508, 5.616, 20.393], [2.007, 5.616, 21.978], [0.45, 0.419, 17.088], [1.922, 7.411, 18.507], [8.396, 9.263, 18.295], [2.007, 9.115, 21.976], [8.363, 1.356, 15.224], [8.55, 0.37, 22.34], [8.548, 7.367, 22.351], [7.256, 9.115, 21.974], [7.101, 7.676, 18.204], [9.924, 0.367, 20.872], [6.109, 3.866, 22.399], [3.259, 5.616, 20.391], [7.258, 2.118, 21.97], [3.299, 7.366, 22.346], [4.674, 0.368, 20.875], [6.111, 0.369, 22.399], [0.859, 3.865, 22.405], [5.424, 7.419, 16.897], [7.256, 5.616, 21.976], [3.93, 8.914, 12.894], [8.139, 5.858, 18.282], [0.861, 0.368, 22.399], [0.858, 7.369, 22.409], [6.108, 7.367, 22.402], [2.027, 0.421, 18.508], [9.882, 0.055, 18.825], [1.872, 9.563, 13.777], [4.67, 3.866, 20.874], [8.51, 9.113, 20.391], [9.621, 3.964, 18.715], [9.652, 7.404, 18.727], [0.536, 2.119, 20.586], [4.671, 7.365, 20.875], [9.375, 5.781, 16.7], [2.923, 5.526, 18.342], [10.331, 0.61, 15.072], [1.464, 5.563, 16.804], [10.274, 9.269, 14.228], [4.482, 0.356, 18.791], [4.27, 4.663, 13.077], [7.85, 2.354, 18.439], [10.304, 5.579, 12.364], [4.696, 1.758, 16.939], [7.064, 2.902, 14.982], [5.016, 2.279, 14.904], [4.886, 9.396, 16.968], [1.611, 9.2, 16.765]]}, "run_times": ["melt and quench of 2 cells with the learned potential PET-MAD, 64 runs (154 atoms): 1,990 to 5,156 s each on 4 vCPUs (AMD EPYC, Intel Xeon).", "r²SCAN relaxation, 127 runs (154 atoms): 94 to 569 s each on 16 vCPUs (AMD EPYC, Intel Xeon).", "HSE06 single point, 4 runs (154 atoms): 332 to 412 s each on 16 vCPUs (AMD EPYC)."]}